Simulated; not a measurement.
{"material": "amorphous Ge₂₈Se₃₉S₃₃", "nominal_atomic_percent": {"Ge": 28.0, "S": 33.0, "Se": 39.0}, "how_its_cells_were_made": "A learned potential (a NEP) cooled 6 melts of about 100 atoms (starting temperature 1200 K) at 0.7 K/ps, under 0.3 GPa, and another, PET-MAD, annealed them. VASP, in r²SCAN+rVV10 without spin, then relaxed each glass's atoms and volume at 0 K. The melts were cooled under a load, which was chosen to bring six trial glasses near their measured densities. So fast a quench leaves more disorder than a real glass has, and the composition may really crystallise or unmix.", "cell": "Number 5 of 6. One cell's values scatter about the glass's.", "atoms_in_the_cell": {"Ge": 28, "S": 33, "Se": 39}, "structure": {"method": "A learned potential's quench, last relaxed in r²SCAN+rVV10 by our DFT code.", "cubic_cell_side_angstrom": 14.396, "positions_angstrom": {"Ge": [[12.01, 12.22, 1.77], [8.78, 1.87, 6.36], [12.87, 3.5, 0.05], [13.4, 10.76, 10.46], [5.95, 8.29, 5.48], [1.64, 8.3, 9.92], [11.44, 1.92, 8.62], [4.82, 7.41, 11.19], [8.15, 6.58, 10.13], [4.1, 3.33, 2.42], [13.22, 3.72, 11.03], [13.04, 5.48, 2.28], [3.22, 1.22, 7.71], [6.84, 14.23, 13.5], [4.56, 4.54, 14.16], [12.57, 13.16, 7.35], [6.36, 14.0, 7.78], [4.54, 14.33, 10.63], [12.92, 7.29, 10.72], [10.98, 14.26, 4.27], [14.21, 12.81, 4.39], [13.91, 11.32, 14.05], [13.49, 6.51, 4.97], [0.4, 5.6, 8.01], [6.91, 10.98, 6.33], [9.37, 4.66, 8.11], [3.36, 2.75, 5.26], [6.5, 10.67, 2.76]], "S": [[8.03, 9.13, 5.91], [7.63, 12.18, 8.08], [11.47, 3.93, 7.7], [8.16, 4.02, 6.38], [13.96, 3.46, 2.01], [0.04, 3.35, 12.84], [6.96, 0.71, 5.94], [0.31, 11.71, 11.98], [5.96, 4.2, 1.49], [1.66, 1.58, 6.16], [11.75, 5.46, 11.1], [0.56, 7.09, 11.47], [4.44, 3.03, 7.21], [3.34, 9.11, 11.02], [6.34, 0.87, 9.62], [0.12, 6.98, 3.05], [0.58, 9.46, 0.52], [0.08, 12.32, 6.58], [2.32, 9.64, 1.56], [5.29, 8.93, 3.35], [10.03, 1.86, 4.51], [9.45, 1.03, 8.33], [0.43, 9.92, 8.96], [8.89, 7.44, 12.08], [13.15, 0.9, 7.65], [3.74, 6.63, 14.24], [4.5, 1.58, 3.71], [9.23, 2.37, 0.35], [10.19, 13.37, 2.35], [9.46, 6.87, 8.3], [8.13, 9.74, 1.48], [7.69, 7.72, 1.96], [0.17, 4.81, 5.97]], "Se": [[13.41, 8.4, 6.44], [0.55, 3.71, 9.41], [4.55, 12.02, 10.13], [10.63, 12.75, 6.04], [2.35, 6.95, 8.1], [5.44, 11.31, 12.19], [5.53, 4.12, 12.03], [6.6, 14.03, 1.47], [11.61, 10.71, 14.37], [9.42, 6.7, 1.09], [12.73, 6.91, 8.18], [3.89, 5.24, 10.79], [4.61, 0.42, 12.92], [11.77, 12.07, 9.32], [4.82, 9.99, 6.83], [8.22, 4.2, 10.14], [11.48, 5.64, 4.07], [2.83, 3.08, 0.43], [1.86, 9.52, 3.76], [2.54, 1.06, 9.96], [12.93, 10.99, 3.56], [6.35, 7.93, 9.48], [7.56, 12.27, 12.34], [7.12, 12.3, 4.38], [11.7, 1.93, 10.96], [2.94, 11.42, 4.63], [13.84, 13.41, 0.77], [8.74, 5.67, 13.47], [11.31, 1.64, 0.28], [13.22, 0.52, 3.98], [8.2, 1.76, 12.89], [5.63, 6.14, 5.86], [11.77, 9.2, 11.33], [5.54, 7.63, 13.46], [5.17, 12.14, 1.37], [4.14, 13.47, 7.15], [2.81, 4.61, 3.95], [1.9, 13.11, 3.38], [12.24, 5.8, 0.09]]}}, "density": {"method": "The volume that VASP's r²SCAN+rVV10 gave after the learned potential's quench.", "known_error": "It was about 4% under the measured density in 32 chalcogenide glasses and films.", "g_per_cm3": 3.43}, "thermal_conductivity": {"method": "Calculated by the harmonic theory of Allen and Feldman, in r²SCAN+rVV10 without spin, by our plane-wave PAW DFT code. That relaxed the cell's atoms again at its volume, to 0.003 eV/Å, and found its force constants by perturbation theory, at 300 eV and Γ. They were interpolated to 4×4×4 wavevectors. The long-ranged forces of the Born charges are left out in this cell, where the filled and empty levels at that k-point, which may be a defect's, lie within 0.5 eV, and the levels there are smeared by 0.05 eV. A mode's diffusivity sums its couplings to the others by the heat flux, and we gave that sum's delta function a Gaussian's standard deviation of 0.51 meV, which is four spacings of the lower half of the modes. The modes have Bose–Einstein statistics, and the structure is frozen at every temperature. Anharmonicity, the long free paths of sound waves, any electrons' heat and a film's interfaces are left out.", "known_error": "It usually reads low, and it failed its check on changes. For about 35 chalcogenide glasses and films at room temperature, it gave a median of about 0.75 of the measured value, and 0.6 to 1.15 for eight in ten. Most bulk selenides read about 0.7, as did Ge₂Sb₂Te₅, the best-measured film, while one laboratory's films and two Te-rich glasses mostly read high. It followed the changes among bulk Ge–Ga–Se glasses, but among like tellurides it did worse than assuming none. Other temperatures are unchecked, and many such glasses soften or crystallise below 600 K.", "at_300_k_w_per_m_k": 0.15, "along_x_y_and_z_at_300_k_w_per_m_k": [0.109, 0.138, 0.203], "by_temperature_w_per_m_k": {"100 K": 0.131, "150 K": 0.141, "200 K": 0.146, "250 K": 0.148, "300 K": 0.15, "400 K": 0.152, "500 K": 0.153, "600 K": 0.153}}, "run_times": ["r²SCAN+rVV10 relaxation, perturbation theory and Allen–Feldman sums in our DFT code (100 atoms): 701 s on 16 vCPUs (AMD EPYC)."]}